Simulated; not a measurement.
{"material": "amorphous SiO₂/largely crystalline HfO₂ with an oxide layer of 75% Sm and 25% Ta", "family": "dipole layers between amorphous silica and largely crystalline hafnia", "design": {"dopant": "Sm", "codopant": "Ta", "share": 25}, "added_cations_1e14_per_cm2": {"Sm": 5.44, "Ta": 1.81}, "method": "Learned potentials made this structure. NEP89 quenched the two films, and PET-MAD relaxed them, and then, with every mass set to 25 u, melted the middle of the stack at 5000 K, held it at 3200 K for 4.5 ps, cooled it to 1400 K in 9 ps and then to 100 K, and relaxed it. r²SCAN in our DFT code at 500 eV (PAW, Γ point, dipole correction) then relaxed it for up to 12 steps, towards 0.12 eV/Å. Atoms tagged 0 stayed where the potentials put them, and those tagged 2 moved as one body. The undoped stacks' and crystalline oxides' values were calculated beforehand in our DFT code, with the same PAW files. A threshold shift is the vacuum step of a blank, which is the same stack with a layer of HfO₂, less this stack's. The learned potential is poor for open 4f shells, so it melted Y in place of Sm, and only the DFT relaxation tells the two apart. There Sm is trivalent, with its 4f electrons held in the core, so their levels are left out of the gap.", "check_against_measurements": "This method missed its check: for six elements, differences between mean shifts were 0.32 V off, where 0.25 was allowed and predicting no change gives 0.44. That supports a large change's direction, and not its size. The other quantities are unchecked. No measured shift was compared for Sm.", "limits": "There is no silicon channel, gate metal or fixed charge, and the layer was put at the interface by hand. The potentials have no explicit long-range electrostatics. PET-MAD's energies favour large dipoles more than r²SCAN's do, so it probably exaggerates differences between layers. The slab's free faces can set its gap. The melt's height is fixed by an assumed volume for each oxide, which the added thickness mostly repeats.", "note": "This is one small glass. Its step scatters from glass to glass by 0.6 to 1.2 V, depending on the layer, so only the mean of many is a prediction. A state's shares are as our DFT code divides it among the atoms, and another division would give other shares.", "caution": "Some of these results are doubtful; see the notes after them.", "zero_of_the_shifts": "The blank only adds HfO₂ to HfO₂, which should shift nothing, yet its vacuum step lies 0.26 ± 0.05 V from that of the stack with no layer, for an unknown cause. So the zero of these shifts is unsure by about that much, and those from the blank were mostly more negative than the measured ones.", "threshold_shift_of_all_cells_V": {"mean": -0.351, "standard_error": 0.07, "cells": 128, "mean_from_the_stack_with_no_layer": -0.087}, "r2SCAN": {"vacuum_step_hafnia_less_silica_eV": -1.554, "slab_gap_eV": 4.295, "highest_filled_state_shares": {"O": 0.95, "Si": 0.0, "Hf": 0.02, "Sm": 0.02, "Ta": 0.01}, "lowest_empty_state_shares": {"O": 0.44, "Si": 0.0, "Hf": 0.18, "Sm": 0.06, "Ta": 0.32}, "threshold_shift_V": 0.806, "largest_force_left_eV_per_angstrom": 0.095, "dopants": {"Sm": {"effective_coordination_number": 5.21, "oxygen_bond_angstrom": 2.304, "share_of_its_oxygens_on_Si": 0.28, "share_of_its_oxygens_on_Hf": 0.66}, "Ta": {"effective_coordination_number": 5.02, "oxygen_bond_angstrom": 1.953, "share_of_its_oxygens_on_Si": 0.0, "share_of_its_oxygens_on_Hf": 0.64}}, "Si_O_Si_bridges": 45, "oxygens_on_one_Si": 6, "O_O_bonds": 0}, "structure_from_the_learned_potentials": {"cell_angstrom": [10.5, 10.5, 29.0], "elements": "O Si Si O Si Si O O O O O O O O Si Si O Si O O Si O Si O O O O O O O O O Si Si Si Si O Si O O O O O O O O O Si Si Si O O Si O Si Si Si O O Si O Si O O O O O O O O Si O O O O Hf O Hf Hf O O Hf O O Hf O O O O O O O O O Hf O O O O Hf Hf O Hf Hf Hf O O Hf O Hf O O Hf Hf Hf O Hf O Hf Hf O Hf O O O O O O O O O O O O Hf O O Hf O O Hf Hf O O O Sm Ta Ta O O O Sm O O O Sm Sm O O O O O Sm Sm O O", "tags": "0011110101001001111010101000011110000011100111111000010001011110000010012121122121112112222211121212122112222122222112121111111221211112222112121111111111111111111111", "positions_angstrom": [[3.792, 8.636, 7.477], [7.759, 6.128, 5.744], [9.873, 1.296, 9.351], [3.849, 8.737, 16.461], [10.457, 8.802, 8.742], [2.274, 9.283, 10.731], [2.529, 9.743, 5.548], [5.27, 6.839, 12.217], [0.84, 8.974, 7.351], [9.59, 7.431, 8.732], [9.82, 1.981, 7.879], [0.315, 0.647, 5.86], [1.053, 8.645, 9.913], [5.934, 2.507, 5.453], [5.158, 8.145, 8.218], [6.454, 10.466, 11.509], [7.816, 9.807, 12.064], [3.172, 1.16, 8.912], [6.179, 2.702, 9.736], [5.305, 6.587, 7.836], [0.927, 0.946, 11.924], [7.894, 6.068, 7.355], [6.245, 2.902, 11.325], [7.062, 10.428, 5.408], [7.454, 3.883, 11.665], [6.581, 5.103, 5.296], [7.075, 1.338, 7.606], [5.059, 8.904, 5.17], [7.426, 7.683, 5.335], [5.296, 8.193, 9.806], [3.178, 8.065, 11.252], [6.452, 0.184, 9.907], [8.908, 3.868, 10.866], [0.003, 4.905, 5.883], [1.467, 10.311, 6.633], [2.9, 5.617, 5.677], [6.392, 8.9, 7.476], [5.436, 4.038, 5.761], [4.807, 3.56, 11.695], [7.291, 5.872, 15.202], [8.93, 2.324, 10.227], [0.161, 3.307, 5.73], [8.515, 2.015, 5.557], [6.288, 1.485, 12.191], [1.73, 10.046, 12.034], [0.714, 1.265, 10.301], [3.038, 2.535, 9.815], [8.842, 10.283, 13.232], [6.09, 1.361, 8.845], [7.073, 1.446, 5.987], [10.377, 5.223, 7.482], [4.625, 1.343, 8.185], [3.629, 8.592, 5.841], [8.867, 4.964, 9.64], [6.535, 8.962, 5.837], [9.963, 1.967, 6.259], [4.356, 5.309, 8.101], [4.05, 4.98, 9.635], [9.2, 5.596, 5.162], [3.499, 3.846, 10.659], [3.173, 10.353, 9.871], [4.795, 8.074, 11.356], [9.586, 10.184, 9.055], [1.372, 5.433, 5.209], [4.016, 4.548, 5.09], [2.956, 5.472, 7.302], [5.168, 4.098, 7.376], [2.117, 0.875, 7.706], [9.363, 9.059, 14.169], [3.246, 7.139, 5.269], [9.157, 5.873, 8.335], [5.255, 9.521, 12.003], [4.198, 7.519, 23.91], [9.655, 6.761, 18.633], [0.701, 10.333, 23.865], [5.993, 0.018, 19.773], [0.685, 1.351, 19.669], [0.7, 3.713, 22.375], [4.201, 8.965, 22.388], [9.388, 9.478, 18.229], [5.952, 5.128, 21.894], [2.61, 5.272, 19.706], [7.639, 6.489, 20.089], [4.084, 1.25, 20.144], [4.2, 3.712, 22.378], [7.15, 3.226, 16.238], [2.719, 1.328, 17.845], [5.952, 10.378, 21.904], [0.7, 5.079, 23.85], [7.698, 10.333, 23.865], [7.702, 5.08, 23.85], [2.45, 5.127, 21.894], [7.842, 1.172, 19.692], [5.98, 8.968, 18.411], [2.351, 0.172, 19.863], [7.698, 2.275, 23.906], [2.508, 9.373, 18.336], [7.698, 7.52, 23.909], [7.738, 9.206, 20.256], [5.949, 6.375, 23.48], [7.826, 7.874, 18.564], [4.198, 2.273, 23.908], [0.7, 8.967, 22.39], [7.756, 2.269, 17.909], [8.932, 10.258, 16.175], [2.451, 2.598, 22.093], [9.45, 7.852, 22.099], [7.7, 8.966, 22.389], [9.449, 10.379, 21.909], [6.06, 5.283, 19.689], [5.949, 7.852, 22.097], [2.449, 10.379, 21.906], [9.449, 6.374, 23.48], [9.448, 1.132, 23.489], [2.45, 6.375, 23.48], [0.716, 9.274, 20.28], [9.265, 5.126, 19.744], [0.7, 2.275, 23.905], [9.561, 0.115, 19.852], [5.949, 1.128, 23.487], [2.661, 4.051, 18.081], [2.19, 5.474, 16.205], [4.183, 9.208, 20.206], [9.989, 4.22, 11.978], [0.736, 4.443, 20.073], [8.339, 8.285, 16.497], [7.586, 3.937, 20.239], [9.449, 2.6, 22.095], [4.204, 10.331, 23.862], [5.344, 3.848, 14.667], [4.201, 5.079, 23.851], [9.22, 3.787, 18.241], [7.254, 0.573, 16.668], [1.07, 9.992, 16.125], [4.146, 8.065, 18.439], [9.451, 5.127, 21.893], [5.948, 2.6, 22.094], [7.699, 3.714, 22.376], [2.45, 7.853, 22.098], [4.169, 3.96, 20.244], [4.189, 2.615, 18.661], [2.45, 1.13, 23.488], [4.306, 5.71, 16.172], [0.7, 7.519, 23.909], [5.764, 1.461, 18.321], [4.326, 5.267, 13.301], [2.898, 10.353, 16.449], [6.065, 4.933, 16.234], [2.317, 6.676, 18.221], [9.955, 0.676, 12.522], [2.414, 5.523, 14.236], [6.12, 1.704, 14.984], [2.592, 4.53, 11.773], [6.551, 6.306, 17.831], [8.128, 0.708, 14.361], [9.12, 7.033, 15.052], [0.665, 8.135, 17.789], [9.548, 1.398, 17.29], [4.365, 6.474, 19.716], [4.067, 0.879, 15.415], [5.65, 4.002, 18.098], [1.681, 2.042, 12.766], [1.109, 3.95, 13.348], [0.67, 2.812, 17.79], [0.586, 6.757, 16.043], [1.092, 3.844, 15.842]]}, "structure_after_r2SCAN": {"cell_angstrom": [10.5, 10.5, 29.0], "elements": "O Si Si O Si Si O O O O O O O O Si Si O Si O O Si O Si O O O O O O O O O Si Si Si Si O Si O O O O O O O O O Si Si Si O O Si O Si Si Si O O Si O Si O O O O O O O O Si O O O O Hf O Hf Hf O O Hf O O Hf O O O O O O O O O Hf O O O O Hf Hf O Hf Hf Hf O O Hf O Hf O O Hf Hf Hf O Hf O Hf Hf O Hf O O O O O O O O O O O O Hf O O Hf O O Hf Hf O O O Sm Ta Ta O O O Sm O O O Sm Sm O O O O O Sm Sm O O", "tags": "0011110101001001111010101000011110000011100111111000010001011110000010012121122121112112222211121212122112222122222112121111111221211112222112121111111111111111111111", "positions_angstrom": [[3.792, 8.636, 7.477], [7.759, 6.128, 5.744], [9.812, 1.272, 9.338], [3.284, 8.903, 16.277], [10.494, 8.777, 8.752], [2.271, 9.316, 10.765], [2.529, 9.743, 5.548], [5.416, 6.944, 12.169], [0.84, 8.974, 7.351], [9.614, 7.411, 8.764], [9.82, 1.981, 7.879], [0.315, 0.647, 5.86], [1.146, 8.598, 9.875], [5.934, 2.507, 5.453], [5.158, 8.145, 8.218], [6.517, 10.641, 11.461], [8.018, 10.253, 11.885], [3.163, 1.199, 8.906], [6.097, 2.798, 9.688], [5.305, 6.587, 7.836], [0.988, 1.036, 11.892], [7.894, 6.068, 7.355], [6.099, 3.036, 11.27], [7.062, 10.428, 5.408], [7.354, 3.953, 11.605], [6.581, 5.103, 5.296], [7.075, 1.338, 7.606], [5.059, 8.904, 5.17], [7.426, 7.683, 5.335], [5.27, 8.286, 9.793], [3.264, 8.214, 11.403], [6.431, 0.262, 9.868], [8.789, 3.825, 10.783], [0.003, 4.905, 5.883], [1.467, 10.311, 6.633], [2.9, 5.617, 5.677], [6.392, 8.9, 7.476], [5.436, 4.038, 5.761], [4.67, 3.663, 11.674], [6.76, 6.056, 15.022], [8.793, 2.268, 10.178], [0.161, 3.307, 5.73], [8.515, 2.015, 5.557], [6.131, 1.617, 12.127], [1.537, 10.02, 12.012], [0.632, 1.302, 10.298], [2.978, 2.612, 9.727], [8.843, 10.687, 13.217], [6.078, 1.438, 8.824], [7.073, 1.446, 5.987], [10.377, 5.223, 7.482], [4.625, 1.343, 8.185], [3.629, 8.592, 5.841], [8.781, 4.925, 9.577], [6.535, 8.962, 5.837], [9.963, 1.967, 6.259], [4.356, 5.309, 8.101], [4.026, 5.035, 9.631], [9.2, 5.596, 5.162], [3.376, 3.913, 10.62], [3.142, 10.443, 9.945], [4.896, 8.194, 11.367], [9.605, 10.148, 9.059], [1.372, 5.433, 5.209], [4.016, 4.548, 5.09], [2.956, 5.472, 7.302], [5.168, 4.098, 7.376], [2.117, 0.875, 7.706], [9.126, 9.368, 14.121], [3.246, 7.139, 5.269], [9.157, 5.873, 8.335], [5.458, 9.589, 12.042], [3.681, 7.742, 23.744], [9.124, 6.949, 18.483], [0.184, 10.556, 23.699], [5.486, 0.205, 19.609], [0.195, 1.556, 19.583], [0.183, 3.936, 22.209], [3.684, 9.188, 22.222], [8.82, 9.667, 18.101], [5.435, 5.351, 21.727], [2.137, 5.485, 19.538], [7.113, 6.715, 19.936], [3.599, 1.466, 20.005], [3.682, 3.935, 22.211], [6.714, 3.425, 16.049], [2.229, 1.533, 17.728], [5.435, 10.601, 21.737], [0.182, 5.302, 23.684], [7.181, 10.555, 23.698], [7.185, 5.303, 23.684], [1.933, 5.35, 21.728], [7.3, 1.389, 19.548], [5.479, 9.167, 18.22], [1.856, 0.378, 19.712], [7.18, 2.498, 23.74], [2.044, 9.588, 18.181], [7.18, 7.742, 23.742], [7.212, 9.417, 20.094], [5.432, 6.598, 23.314], [7.316, 8.072, 18.394], [3.681, 2.496, 23.742], [0.183, 9.19, 22.224], [7.206, 2.455, 17.737], [8.496, 10.458, 16.063], [1.934, 2.821, 21.927], [8.933, 8.075, 21.932], [7.183, 9.189, 22.223], [8.932, 10.602, 21.742], [5.559, 5.484, 19.545], [5.432, 8.075, 21.931], [1.932, 10.602, 21.74], [8.932, 6.596, 23.314], [8.931, 1.354, 23.323], [1.932, 6.597, 23.314], [0.203, 9.488, 20.098], [8.739, 5.338, 19.587], [0.183, 2.498, 23.738], [9.04, 0.352, 19.681], [5.432, 1.35, 23.321], [2.246, 4.271, 17.937], [1.758, 5.666, 16.035], [3.684, 9.407, 20.039], [9.885, 4.157, 11.865], [0.228, 4.642, 19.846], [7.948, 8.441, 16.308], [7.073, 4.155, 20.106], [8.932, 2.823, 21.928], [3.687, 10.554, 23.696], [4.806, 3.997, 14.607], [3.684, 5.301, 23.684], [8.625, 4.024, 18.074], [6.775, 0.754, 16.443], [0.536, 10.293, 16.013], [3.655, 8.259, 18.254], [8.934, 5.35, 21.726], [5.431, 2.822, 21.928], [7.182, 3.937, 22.209], [1.933, 8.076, 21.932], [3.685, 4.173, 20.088], [3.711, 2.801, 18.514], [1.933, 1.352, 23.322], [3.86, 5.919, 16.032], [0.183, 7.742, 23.743], [5.24, 1.6, 18.114], [4.029, 5.565, 13.211], [2.38, 10.56, 16.323], [5.612, 5.114, 16.12], [1.851, 6.866, 18.044], [10.111, 1.081, 12.775], [1.991, 5.733, 14.089], [5.658, 1.867, 14.728], [2.428, 4.666, 11.652], [6.059, 6.491, 17.671], [7.977, 1.071, 14.255], [8.677, 7.199, 14.725], [0.142, 8.331, 17.589], [9.025, 1.555, 17.294], [3.875, 6.681, 19.542], [3.541, 1.071, 15.293], [5.229, 4.146, 17.965], [1.982, 2.087, 12.51], [0.959, 3.853, 13.307], [0.162, 3.063, 17.733], [0.104, 6.868, 15.851], [0.753, 3.976, 15.701]]}, "notes_on_the_results": {"known_limit": "Where our DFT code holds a lanthanide's 4f shell in the core, it uses pslibrary's PAW files with an added f projector. That projector was set by agreement with VASP, so a repeat in VASP isn't wholly independent. "}, "run_times": ["melt and quench of 2 cells with the learned potential PET-MAD, 64 runs (166 atoms): 3,091 to 5,809 s each on 4 vCPUs (AMD EPYC, Intel Xeon).", "r²SCAN relaxation in our DFT code, 128 runs (166 atoms): 147 to 1,119 s each on 16 vCPUs (AMD EPYC, Intel Xeon).", "HSE06 single point in our DFT code, 4 runs (166 atoms): 480 to 665 s each on 16 vCPUs (AMD EPYC)."]}